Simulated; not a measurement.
{"formula": "Sr2AgAu3", "space_group": "Cm", "property": "electric field gradients and quadrupole couplings", "method": {"name": "r²SCAN", "program": "dft", "known_error": "These runs use's own PAW data, which differ from the ground state's."}, "notes": ["The gradients are for atoms at rest. Vzz is the tensor's principal value of largest size. A coupling is the size of eQVzz/h, for the isotope's tabulated quadrupole moment Q (Stone, IAEA, INDC(NDS)-0833, 2021). A site's number counts its element's sites in the structure's order.", "Spin–orbit coupling is left out, which can move the gradients at and beside Au. In our tests it moved some heavy elements' by next to nothing, and Bi's in Bi₂Se₃ by over half."], "caution": "Some of these results are doubtful; see the notes after them.", "values": {"sites": {"Sr1": {"Vzz_1e21_V_per_m2": 0.51, "asymmetry": 0.79, "isotope": "87Sr", "quadrupole_coupling_size_MHz": 3.78, "highest_NQR_line_MHz": 0.596}, "Sr2": {"Vzz_1e21_V_per_m2": 1.07, "asymmetry": 0.89, "isotope": "87Sr", "quadrupole_coupling_size_MHz": 7.9, "highest_NQR_line_MHz": 1.23}, "Ag": {"Vzz_1e21_V_per_m2": 6.67, "asymmetry": 0.2}, "Au1": {"Vzz_1e21_V_per_m2": 17.5, "asymmetry": 0.2, "Vzz_axis": "at 81° to its shortest bond (to Au)", "isotope": "197Au", "quadrupole_coupling_size_MHz": 231, "highest_NQR_line_MHz": 116}, "Au2": {"Vzz_1e21_V_per_m2": 18.3, "asymmetry": 0.16, "Vzz_axis": "at 89° to its shortest bond (to Ag)", "isotope": "197Au", "quadrupole_coupling_size_MHz": 241, "highest_NQR_line_MHz": 121}, "Au3": {"Vzz_1e21_V_per_m2": 18.6, "asymmetry": 0.24, "Vzz_axis": "at 86° to its shortest bond (to Ag)", "isotope": "197Au", "quadrupole_coupling_size_MHz": 245, "highest_NQR_line_MHz": 124}}}, "structure": {"cell": {"a": 11.151, "b": 4.762, "c": 7.575, "beta": 132.24}, "sites": [["Sr", "2a", 0, 0, 0], ["Sr", "2a", 0.0789, 0, 0.5811], ["Ag", "2a", 0.374, 0, 0.1838], ["Au", "2a", 0.3752, 0, 0.5826], ["Au", "2a", 0.6966, 0, 0.4047], ["Au", "2a", 0.7052, 0, 0.9969]], "relaxed_in": "r²SCAN", "starting_structure": "a guess, made by putting other elements into another crystal's structure, and relaxing or resizing it with learned potentials"}, "ground_state": {"method": "r²SCAN", "program": "dft", "energy_above_hull_meV_per_atom": 0, "magnetic_order": "none"}, "notes_on_the_results": {"notes": ["By Löwdin's projections in the DFT code, Au1's d orbitals hold 9.74 electrons, and dxy + dx²−y² − (dxz + dyz)/2 − dz² is −0.01, with z along the axis of Vzz; Au2's d orbitals hold 9.74 electrons, and dxy + dx²−y² − (dxz + dyz)/2 − dz² is −0.01, with z along the axis of Vzz; Au3's d orbitals hold 9.74 electrons, and dxy + dx²−y² − (dxz + dyz)/2 − dz² is −0.01, with z along the axis of Vzz. These counts move charge from anions to cations, so they compare only between sites with like neighbours, and to about 0.03 electron. A positive imbalance makes Vzz more positive, but uneven p orbitals, which aren't counted, often outweigh it.", "The gradient at Au1, Au2 and Au3 is less sure than the known error says. Those of linear gold(I) were 11 to 38% too small, and those of square-planar gold(III) up to 1.9 mm/s off, most of all where the measured one is near zero.", "At Sr1, Sr2 and Ag, a coarser mesh of k-points may change the gradient by up to a quarter, or by 0.04 × 10²¹ V/m² where it is small.", "Where the asymmetry is near 1, Vzz's sign and axis say little.", "The remaining notes are on the crystal's structure and ground state.", "Learned potentials relaxed some other structures of this formula and put them higher, and DFT didn't calculate them, so one may still be lower."]}, "run_times": {"this_property": ["r²SCAN single point with electric field gradients (6 atoms, 2,916 k-points): 48 s on 16 vCPUs (Intel Xeon).", "r²SCAN single point with electric field gradients on a coarser k-mesh as a check (6 atoms, 1,296 k-points): 2.9 min on 4 vCPUs (Intel Xeon).", "r²SCAN single point (6 atoms, 576 k-points): 49 s on 4 vCPUs (AMD EPYC).", "Together these used 28 vCPU-minutes."]}}